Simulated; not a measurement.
{"formula": "C13H8O3S", "space_group": "C2/c", "property": "band gap", "method": {"name": "HSE06, without phonons or spin–orbit coupling, but for the values that name the coupling", "program": "dft", "known_error": ""}, "notes": ["HSE06's band edges were sought on its k-mesh, at points where the ground state's bands lie at or near their edges, and where its own levels pointed to a narrower gap. So a place that symmetry doesn't fix is usually taken from those bands, and is only rough.", "Coordinates of k are in the reciprocal axes of the conventional cell."], "values": {"band_gap_eV": 3.64, "gap_type": "direct", "valence_top_at": "near k = (0.44, 0, 0.16)", "conduction_bottom_at": "near k = (0.44, 0, 0.16)", "least_direct_gap_eV": 3.64, "band_gap_with_spin_orbit_eV": 3.64}, "structure": {"cell": {"a": 9.659, "b": 12.862, "c": 8.049, "beta": 105.42}, "sites": [["C", "4e", 0, 0.0485, 0.25], ["C", "8f", 0.1146, 0.0092, 0.6971], ["C", "8f", 0.1278, 0.1176, 0.7015], ["C", "8f", 0.1548, 0.3918, 0.3887], ["C", "8f", 0.1679, 0.5003, 0.8979], ["C", "8f", 0.2185, 0.0484, 0.1449], ["C", "8f", 0.2427, 0.167, 0.6613], ["H", "8f", 0.0661, 0.3525, 0.4209], ["H", "8f", 0.0896, 0.4532, 0.938], ["H", "8f", 0.2069, 0.132, 0.1357], ["H", "8f", 0.2528, 0.2508, 0.6681], ["O", "4e", 0, 0.1436, 0.25], ["O", "8f", 0.0676, 0.2602, 0.9031], ["S", "4e", 0, 0.7988, 0.25]], "relaxed_in": "r²SCAN+rVV10", "starting_structure": "a measured one from the Crystallography Open Database"}, "ground_state": {"method": "r²SCAN+rVV10", "program": "dft", "energy_above_hull_meV_per_atom": 260, "band_gap_eV": 2.88, "magnetic_order": "none"}, "notes_on_the_results": {"notes": ["Spin–orbit coupling doesn't change the gap in r²SCAN on this structure, and so is taken not to change HSE06's.", "The remaining notes are on the crystal's structure and ground state.", "Its volume ends 5% smaller than in the measured structure from which it began. The calculation leaves out thermal and zero-point expansion."]}, "run_times": {"this_property": ["HSE06 single point with band energies (50 atoms, 3×3×3 k-mesh, bands at 8 k-points): 30 s on 16 vCPUs (AMD EPYC).", "r²SCAN single point, 2 runs (50 atoms): 7 s (3×3×3 k-mesh) and 13 s (84 k-points) on 16 vCPUs (AMD EPYC).", "r²SCAN single point with band energies, 3 runs (50 atoms, 3×3×3 k-mesh): from 9 s (bands at 17 k-points) to 16 s (bands at 76 k-points) on 16 vCPUs, summing to 39 s.", "r²SCAN+SOC single point with band energies (50 atoms, 3×3×3 k-mesh, with a search for the band edges over many further k-points): 22 s on 16 vCPUs (AMD EPYC).", "Together these used 30 vCPU-minutes.", "Of these, the runs added for a study of the band edges with spin–orbit coupling (methods run: r²SCAN, r²SCAN+SOC) used 22 vCPU-minutes.", "A calculation may also rest on runs that weren't added for it."]}}